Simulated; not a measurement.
{"material": "amorphous SiO₂/largely crystalline HfO₂ with an oxide layer of 75% Ba and 25% Mg", "family": "dipole layers between amorphous silica and largely crystalline hafnia", "design": {"dopant": "Ba", "codopant": "Mg", "share": 25}, "added_cations_1e14_per_cm2": {"Ba": 5.44, "Mg": 1.81}, "method": "Learned potentials made this structure. NEP89 quenched the two films, and PET-MAD relaxed them, and then, with every mass set to 25 u, melted the middle of the stack at 5000 K, held it at 3200 K for 4.5 ps, cooled it to 1400 K in 9 ps and then to 100 K, and relaxed it. r²SCAN at 500 eV (PAW, Γ point, dipole correction) then relaxed it for up to 12 steps, towards 0.12 eV/Å. Atoms tagged 0 stayed where the potentials put them, and those tagged 2 moved as one body. The undoped stacks' and crystalline oxides' values were calculated beforehand in the DFT code, with the same PAW files. A threshold shift is the vacuum step of a blank, which is the same stack with a layer of HfO₂, less this stack's.", "check_against_measurements": "This method missed its check: for six elements, differences between mean shifts were 0.32 V off, where 0.25 was allowed and predicting no change gives 0.44. That supports a large change's direction, and not its size. The other quantities are unchecked. No measured shift was compared for Ba.", "limits": "There is no silicon channel, gate metal or fixed charge, and the layer was put at the interface by hand. The potentials have no explicit long-range electrostatics. PET-MAD's energies favour large dipoles more than r²SCAN's do, so it probably exaggerates differences between layers. The slab's free faces can set its gap. The melt's height is fixed by an assumed volume for each oxide, which the added thickness mostly repeats.", "note": "This is one small glass. Its step scatters from glass to glass by 0.6 to 1.2 V, depending on the layer, so only the mean of many is a prediction. A state's shares are as the DFT code divides it among the atoms, and another division would give other shares.", "zero_of_the_shifts": "The blank only adds HfO₂ to HfO₂, which should shift nothing, yet its vacuum step lies 0.26 ± 0.05 V from that of the stack with no layer, for an unknown cause. So the zero of these shifts is unsure by about that much, and those from the blank were mostly more negative than the measured ones.", "threshold_shift_of_all_cells_V": {"mean": -1.314, "standard_error": 0.082, "cells": 126, "mean_from_the_stack_with_no_layer": -1.048}, "r2SCAN": {"vacuum_step_hafnia_less_silica_eV": 1.004, "slab_gap_eV": 3.236, "highest_filled_state_shares": {"Si": 0.0, "O": 0.96, "Hf": 0.04, "Ba": 0.0, "Mg": 0.0}, "lowest_empty_state_shares": {"Si": 0.27, "O": 0.69, "Hf": 0.0, "Ba": 0.04, "Mg": 0.01}, "threshold_shift_V": -2.271, "largest_force_left_eV_per_angstrom": 0.222, "dopants": {"Ba": {"effective_coordination_number": 5.84, "oxygen_bond_angstrom": 2.748, "share_of_its_oxygens_on_Si": 0.48, "share_of_its_oxygens_on_Hf": 0.58}, "Mg": {"effective_coordination_number": 3.71, "oxygen_bond_angstrom": 1.943, "share_of_its_oxygens_on_Si": 0.86, "share_of_its_oxygens_on_Hf": 0.43}}, "Si_O_Si_bridges": 42, "oxygens_on_one_Si": 12, "O_O_bonds": 0}, "structure_from_the_learned_potentials": {"cell_angstrom": [10.5, 10.5, 29.0], "elements": "Si O Si O O O O O O Si O O Si O O O Si O O O Si O O O Si O O O O O Si O Si Si Si Si Si Si O O O O O Si Si O O O Si O O Si O Si Si O O Si O Si O O O O Si O O O O O Si O O O O Hf O O O O Hf O O Hf O Hf Hf O O O O O Hf O Hf O Hf O Hf Hf Hf O Hf O Hf O Hf O Hf O O Hf O O Hf O Hf O O O O O O Hf Hf Hf Hf O O O O Hf O O O O O O O O O Hf O O Ba O O O Ba O O O Ba Mg Ba O O Ba Ba Mg", "tags": "1101011001111011100000001111101011110001110010010010100110011011100100011222211212221212111121121112121222112221121122111211122112222222111122121111111111111111", "positions_angstrom": [[9.28, 5.246, 15.882], [5.628, 0.956, 11.916], [9.562, 9.841, 6.337], [0.066, 6.242, 10.459], [8.583, 8.67, 5.729], [8.015, 4.318, 15.596], [10.399, 9.222, 14.173], [3.155, 3.699, 7.892], [9.185, 4.072, 5.632], [3.023, 5.158, 11.248], [1.948, 0.142, 9.823], [0.194, 8.729, 11.591], [7.821, 7.532, 9.418], [2.905, 9.26, 7.625], [3.53, 8.666, 10.36], [5.823, 3.697, 9.733], [2.455, 9.272, 9.217], [1.441, 1.63, 7.328], [7.373, 2.01, 5.812], [2.531, 6.176, 7.342], [7.741, 3.559, 6.263], [5.068, 5.57, 7.622], [2.299, 7.861, 5.402], [6.284, 1.317, 8.083], [0.808, 8.453, 13.12], [1.468, 2.923, 9.669], [9.217, 8.37, 9.618], [1.628, 4.476, 11.777], [6.637, 3.378, 12.227], [8.574, 0.166, 7.354], [6.343, 7.396, 11.958], [7.752, 3.458, 7.919], [3.468, 8.094, 11.877], [6.818, 2.619, 8.978], [5.717, 4.282, 11.281], [6.98, 1.795, 11.858], [7.122, 0.737, 6.827], [2.515, 6.272, 5.725], [0.587, 4.054, 7.348], [2.417, 8.917, 12.85], [5.904, 5.857, 11.568], [3.302, 5.556, 9.729], [2.121, 0.061, 5.424], [1.067, 1.28, 5.759], [9.206, 5.359, 10.743], [4.037, 5.784, 5.248], [10.129, 0.573, 5.425], [1.309, 8.116, 9.25], [3.575, 5.255, 8.177], [0.416, 9.106, 6.849], [4.126, 4.04, 11.68], [7.108, 8.424, 6.428], [0.608, 2.099, 12.033], [5.492, 5.781, 6.062], [1.964, 9.177, 6.299], [6.766, 8.036, 10.518], [4.972, 8.203, 12.45], [1.657, 3.068, 8.064], [7.347, 8.009, 7.988], [0.669, 3.326, 11.043], [8.154, 5.947, 9.606], [6.373, 9.893, 6.269], [3.048, 6.531, 12.076], [9.738, 3.838, 10.475], [0.118, 7.813, 10.238], [0.985, 2.749, 5.05], [1.237, 5.369, 5.176], [7.556, 1.904, 10.251], [6.233, 7.219, 5.796], [6.572, 4.59, 5.736], [0.334, 4.105, 5.747], [8.695, 5.494, 12.203], [9.687, 7.892, 17.92], [2.397, 8.196, 22.13], [0.634, 3.262, 23.945], [4.146, 7.082, 22.416], [5.891, 5.676, 21.931], [9.328, 1.992, 17.824], [1.79, 4.873, 19.112], [7.65, 0.456, 23.881], [4.528, 1.023, 17.051], [4.142, 3.266, 23.943], [0.64, 0.454, 23.887], [4.139, 1.831, 22.418], [7.697, 6.968, 20.27], [0.646, 7.079, 22.423], [2.21, 6.954, 19.382], [7.637, 3.265, 23.94], [4.33, 2.959, 17.923], [1.522, 2.915, 17.499], [1.069, 2.023, 20.049], [7.79, 9.45, 16.369], [9.388, 4.415, 23.518], [1.943, 8.961, 19.348], [5.737, 2.87, 19.531], [2.384, 0.419, 21.933], [6.16, 8.839, 17.778], [2.746, 4.886, 15.312], [5.829, 6.011, 19.751], [2.387, 4.414, 23.518], [9.307, 8.361, 19.734], [5.889, 2.947, 22.123], [0.62, 1.063, 18.15], [4.138, 5.706, 23.884], [0.635, 1.829, 22.416], [4.152, 8.514, 23.945], [3.222, 10.267, 19.895], [0.376, 7.075, 20.305], [5.89, 4.416, 23.512], [7.645, 8.515, 23.942], [5.896, 8.199, 22.121], [9.616, 8.784, 16.191], [4.067, 1.746, 20.311], [9.388, 5.675, 21.937], [1.501, 4.905, 16.895], [6.833, 4.429, 18.986], [9.398, 9.667, 23.514], [9.399, 8.197, 22.129], [2.139, 6.726, 17.44], [9.905, 10.323, 19.306], [5.824, 6.93, 17.946], [0.65, 8.512, 23.95], [2.749, 0.785, 18.2], [2.69, 3.121, 19.314], [8.124, 0.817, 18.884], [7.641, 1.831, 22.412], [5.898, 9.664, 23.513], [4.812, 1.781, 15.324], [6.32, 1.332, 18.022], [5.893, 0.422, 21.931], [7.636, 5.708, 23.89], [7.645, 7.082, 22.417], [4.142, 0.456, 23.886], [2.387, 2.943, 22.133], [9.394, 0.422, 21.926], [2.382, 5.671, 21.934], [5.023, 9.676, 16.362], [4.436, 4.351, 20.005], [4.824, 9.661, 19.034], [4.077, 7.047, 20.246], [0.64, 5.704, 23.895], [2.397, 9.665, 23.518], [0.094, 4.591, 15.046], [9.388, 2.949, 22.124], [5.341, 4.316, 15.877], [7.543, 9.39, 19.176], [8.156, 1.198, 12.751], [7.572, 2.068, 20.286], [6.265, 10.059, 14.191], [0.614, 6.894, 13.356], [9.106, 6.82, 15.418], [7.366, 7.756, 13.102], [9.499, 2.112, 14.928], [9.024, 6.823, 13.497], [3.172, 1.184, 11.819], [9.995, 5.209, 17.335], [0.174, 10.46, 16.535], [9.771, 0.5, 10.431], [9.452, 4.386, 19.661], [1.508, 5.296, 13.899]]}, "structure_after_r2SCAN": {"cell_angstrom": [10.5, 10.5, 29.0], "elements": "Si O Si O O O O O O Si O O Si O O O Si O O O Si O O O Si O O O O O Si O Si Si Si Si Si Si O O O O O Si Si O O O Si O O Si O Si Si O O Si O Si O O O O Si O O O O O Si O O O O Hf O O O O Hf O O Hf O Hf Hf O O O O O Hf O Hf O Hf O Hf Hf Hf O Hf O Hf O Hf O Hf O O Hf O O Hf O Hf O O O O O O Hf Hf Hf Hf O O O O Hf O O O O O O O O O Hf O O Ba O O O Ba O O O Ba Mg Ba O O Ba Ba Mg", "tags": "1101011001111011100000001111101011110001110010010010100110011011100100011222211212221212111121121112121222112221121122111211122112222222111122121111111111111111", "positions_angstrom": [[9.492, 5.082, 15.726], [5.751, 0.908, 11.91], [9.562, 9.841, 6.337], [0.205, 6.101, 10.226], [8.583, 8.67, 5.729], [8.214, 4.169, 15.433], [10.365, 9.032, 13.968], [3.155, 3.699, 7.892], [9.185, 4.072, 5.632], [3.152, 5.104, 11.249], [2.025, 0.078, 9.919], [0.297, 8.541, 11.48], [7.925, 7.452, 9.359], [2.905, 9.26, 7.625], [3.637, 8.54, 10.286], [5.893, 3.656, 9.742], [2.541, 9.254, 9.247], [1.441, 1.63, 7.328], [7.373, 2.01, 5.812], [2.531, 6.176, 7.342], [7.741, 3.559, 6.263], [5.068, 5.57, 7.622], [2.299, 7.861, 5.402], [6.284, 1.317, 8.083], [0.929, 8.33, 13.001], [1.434, 2.894, 9.644], [9.338, 8.264, 9.481], [1.745, 4.442, 11.75], [6.79, 3.313, 12.2], [8.574, 0.166, 7.354], [6.474, 7.297, 11.971], [7.752, 3.458, 7.919], [3.602, 8.048, 11.824], [6.866, 2.581, 8.984], [5.822, 4.207, 11.296], [7.109, 1.723, 11.806], [7.122, 0.737, 6.827], [2.515, 6.272, 5.725], [0.587, 4.054, 7.348], [2.515, 8.856, 12.779], [5.986, 5.781, 11.572], [3.379, 5.522, 9.732], [2.121, 0.061, 5.424], [1.067, 1.28, 5.759], [9.306, 5.326, 10.606], [4.037, 5.784, 5.248], [10.129, 0.573, 5.425], [1.424, 8.065, 9.16], [3.575, 5.255, 8.177], [0.416, 9.106, 6.849], [4.233, 3.973, 11.697], [7.108, 8.424, 6.428], [0.76, 2.065, 12.098], [5.492, 5.781, 6.062], [1.964, 9.177, 6.299], [6.964, 7.93, 10.551], [5.105, 8.158, 12.387], [1.657, 3.068, 8.064], [7.347, 8.009, 7.988], [0.769, 3.273, 11.084], [8.264, 5.855, 9.421], [6.373, 9.893, 6.269], [3.205, 6.474, 12.074], [9.786, 3.771, 10.622], [0.23, 7.689, 10.098], [0.985, 2.749, 5.05], [1.237, 5.369, 5.176], [7.663, 1.85, 10.198], [6.233, 7.219, 5.796], [6.572, 4.59, 5.736], [0.334, 4.105, 5.747], [8.748, 5.738, 11.99], [9.96, 7.598, 17.743], [2.682, 7.826, 21.875], [0.919, 2.893, 23.69], [4.431, 6.713, 22.161], [6.177, 5.306, 21.676], [9.587, 1.669, 17.474], [2.018, 4.545, 18.893], [7.935, 0.086, 23.626], [4.63, 0.741, 16.759], [4.427, 2.897, 23.688], [0.926, 0.084, 23.632], [4.425, 1.462, 22.163], [7.976, 6.597, 20.011], [0.931, 6.71, 22.168], [2.484, 6.615, 19.167], [7.923, 2.896, 23.686], [4.556, 2.651, 17.64], [1.769, 2.607, 17.258], [1.383, 1.635, 19.802], [8.136, 9.495, 16.448], [9.673, 4.046, 23.263], [2.176, 8.608, 19.083], [6.012, 2.472, 19.264], [2.669, 0.05, 21.678], [6.331, 8.558, 17.721], [2.973, 4.542, 15.09], [6.109, 5.643, 19.544], [2.673, 4.045, 23.263], [9.566, 8.06, 19.555], [6.175, 2.577, 21.868], [0.871, 0.778, 17.91], [4.424, 5.337, 23.629], [0.921, 1.459, 22.161], [4.437, 8.145, 23.69], [3.379, 9.953, 19.69], [0.646, 6.746, 20.065], [6.176, 4.047, 23.257], [7.931, 8.146, 23.688], [6.182, 7.83, 21.866], [9.867, 8.618, 16.108], [4.338, 1.402, 20.038], [9.674, 5.306, 21.682], [1.722, 4.587, 16.698], [7.043, 4.075, 18.663], [9.684, 9.298, 23.259], [9.684, 7.827, 21.874], [2.509, 6.36, 17.22], [10.126, 10.023, 18.985], [6.076, 6.612, 17.724], [0.936, 8.142, 23.695], [2.986, 0.427, 17.936], [2.976, 2.826, 19.098], [8.338, 0.438, 18.459], [7.926, 1.462, 22.157], [6.184, 9.295, 23.258], [4.626, 1.288, 14.915], [6.472, 1.0, 17.723], [6.178, 0.053, 21.676], [7.922, 5.338, 23.635], [7.931, 6.713, 22.162], [4.428, 0.086, 23.631], [2.672, 2.574, 21.878], [9.68, 0.052, 21.671], [2.667, 5.301, 21.68], [5.314, 9.396, 16.229], [4.703, 3.987, 19.746], [5.017, 9.254, 18.971], [4.361, 6.658, 19.995], [0.925, 5.334, 23.64], [2.682, 9.295, 23.263], [0.284, 4.447, 14.851], [9.673, 2.58, 21.869], [5.621, 4.47, 15.994], [7.774, 9.068, 19.063], [8.319, 1.115, 12.65], [7.842, 1.664, 19.949], [6.595, 9.933, 14.122], [0.8, 6.779, 13.286], [9.297, 6.666, 15.32], [7.407, 7.633, 13.2], [9.737, 1.976, 14.785], [9.183, 6.858, 13.424], [3.387, 1.266, 12.658], [10.236, 4.947, 17.158], [0.622, 10.139, 16.276], [9.984, 0.421, 10.47], [9.678, 4.02, 19.444], [1.723, 5.195, 13.791]]}, "run_times": ["melt and quench of 2 cells with the learned potential PET-MAD, 64 runs (160 atoms): 1,938 to 5,224 s each on 4 vCPUs (AMD EPYC, Intel Xeon).", "r²SCAN relaxation, 127 runs (160 atoms): 118 to 1,087 s each on 16 vCPUs (AMD EPYC, Intel Xeon).", "HSE06 single point, 4 runs (160 atoms): 480 to 941 s each on 16 vCPUs (AMD EPYC, Intel Xeon)."]}